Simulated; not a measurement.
{"property": "XPS core-level shifts at a defect", "host": "quartz-type GeO₂", "formula": "GeO2", "space_group": "P3_121", "defect": "P on a site of Ge", "symbol": "P_Ge(+1)", "charge": 1, "series": ["Core-level shifts of the host's atoms around a guest on a site of Ge in quartz-type GeO₂"], "method": "Every value is calculated by DFT, and not measured, in the plane-wave PAW program VASP 6.6.1. The cell has 126 sites, on a lattice from r²SCAN in our DFT code, with one mean-value k-point, a cutoff of 410 eV, a finer grid for the density than usual and the PAW files Ge_d_GW, O and P_GW. The start is the lowest state of this charge in an earlier search of many sites, shapes and spins, in r²SCAN and HSE06. Its relaxation is in the meta-GGA r²SCAN, as a closed shell. That state's bonds, charges and core levels are used to choose at most three atoms, within 5.5 Å of the defect. On that structure, r²SCAN, the screened hybrid HSE06 and the GGA PBEsol give each one's binding energy as the difference of two total energies (ΔSCF), without and with a whole core hole. Its electron leaves the cell, the valence electrons relax, and the atoms and the other core electrons are held. The hole has no spin, and there is no spin–orbit coupling. Such an energy holds a constant of the PAW file, so only its shift is given, from a reference in the same supercell. Our own code aligns each cell with the perfect one by its far atoms' core levels, and takes out the potential of a charged defect's images, as Kumagai and Oba's point charges (Phys. Rev. B 89, 195205) in the crystal's calculated static permittivity. Bader charges are from critic2, with the smooth valence density summed in the whole density's basins, so they can differ from all-electron ones. The warm-ups start from neutral atoms' density, which in a charged cell draws a harmless warning from VASP's mixer (BRMIX).", "definitions": "A positive shift is to a higher binding energy. It's that between two peaks of one sample, with one Fermi level, in the limit of few defects. A defect that moves the Fermi level also moves all the peaks together, which isn't counted. A charged defect's own potential is counted, with no screening by free carriers or by a nearby defect of the other sign. The initial-state part is from the Kohn–Sham core level in the ground state, and the screening part is the rest, which is negative where the electrons screen the hole better than at the reference. The final state is the one that an SCF with a closed shell reached, and there are no satellites, widths or intensities. Few atoms lie beside a dilute defect, so a shift doesn't show that its peak could be seen. A small v is a vacancy.", "lab_check": "This method missed its lab check, whose mark was a mean miss of 25%. On 36 shifts of a host's atom with one or two known bonds changed, r²SCAN's mean miss was 0.63 eV, or 56% of the measured shifts' mean size (59% in HSE06 and 52% in PBEsol). Of the 34 that were measured at 0.3 eV or more, it gave 33 the right sign and 1 almost no shift, but it gave the smaller shift of Si–H in silicon the wrong sign. All are lines of O, C, Si, Ge or As, so no metal's line was checked, and none was measured at a lone defect in a bulk crystal. They are of the same bond at a surface, at an interface or in a film, where its strain, screening and charge differ. Our shift was too large in 13 of the 14 where our defect was charged (mostly O–H), and too small in 15 of the 22 where it was neutral. On 6 shifts between two forms of a guest, mostly in heavily doped or implanted samples, r²SCAN's mean miss was 2.55 eV (89%), with every sign right. Most of that miss is from two shifts in SiO₂ between forms of opposite charge, which it made about 2.5 times too large.", "known_error": "In our tests in r²SCAN, a cell about twice as large moved 35 shifts at 16 charged defects by a mean 0.02 eV (1.5% of their mean size) and at most 0.08, and 12 shifts at 6 neutral ones by a mean 0.04 eV (6%) and at most 0.15, at a deep defect in silicon. A cutoff of 600 eV with harder PAW files for the light elements moved 20 shifts by a mean 0.01 eV (0.7%). Like atoms' core levels in the perfect cells differ by up to 0.04 eV, and mostly by under 0.01, so a shift of under 0.1 eV means little. Searching 61 defects again, with three times the random moves, found a lower state at 7 of their 183 stable charges (4%).", "notes": ["P's own line isn't given, as this defect is the reference for P's other forms in this crystal."], "lines": [{"line": "O 1s", "atom": "O5", "which": "the O whose bonds the defect changes most, or one of several such, which is on or near a site of its own, 1.5 Å from the nearest part of the defect", "neighbours_in_r²SCAN": "1 P at 1.55 Å and 1 Ge at 1.80 Å", "Bader_charge_in_r²SCAN_e": -1.45, "against": "the line of O in the perfect crystal", "shift_eV": {"r²SCAN": 2.05, "HSE06": 2.07, "PBEsol": 1.96}, "agreement_between_methods": "The three methods agree on the sign. They span 0.11 eV, or 5% of their mean size.", "parts_in_r²SCAN_eV": {"initial_state": 1.58, "screening": 0.47}, "alignment_and_images_included_in_r²SCAN_eV": 0.56, "reference_sites_in_r²SCAN": [{"neighbours": "2 Ge at 1.75 to 1.76 Å", "Bader_charge_e": -1.26}]}, {"line": "Ge 2p", "atom": "Ge6", "which": "of the Ge at and around the defect, the one with the largest initial-state shift, which is on or near a site of its own, 3.1 Å from the nearest part of the defect", "neighbours_in_r²SCAN": "4 O at 1.73 to 1.82 Å", "Bader_charge_in_r²SCAN_e": 2.54, "against": "the line of Ge in the perfect crystal", "shift_eV": {"r²SCAN": 1.04, "HSE06": 1.07, "PBEsol": 1.01}, "agreement_between_methods": "The three methods agree on the sign. They span 0.06 eV, or 6% of their mean size.", "parts_in_r²SCAN_eV": {"initial_state": 1.01, "screening": 0.03}, "alignment_and_images_included_in_r²SCAN_eV": 0.54, "reference_sites_in_r²SCAN": [{"neighbours": "4 O at 1.75 to 1.76 Å", "Bader_charge_e": 2.52}]}], "structure_in_r²SCAN": {"shape": "One P lies on a 4-fold site of Ge, with 4 O at 1.54 to 1.55 Å.", "largest_force_eV_per_Å": 0.03, "triplet_above_the_closed_shell_at_this_structure_and_k_point_eV": 4.5, "nearest_and_most_shifted_atoms": {"columns": "atom, x, y and z (Å from the defect's middle), Bader charge (e), and initial-state shift (eV; Ge 2p and O 1s) from its own site in the perfect crystal, or for one of the defect's own atoms from its reference", "rows": ["P1 0.000 0.000 0.000 +3.82 –", "O2 1.439 0.217 -0.503 -1.45 +1.57", "O3 -0.540 1.349 0.509 -1.45 +1.56", "O4 -0.824 -0.540 -1.189 -1.45 +1.58", "O5 -0.053 -0.990 1.185 -1.45 +1.58", "Ge6 2.455 -0.377 -1.889 +2.54 +1.01", "Ge7 0.960 -2.332 1.840 +2.54 +1.00", "Ge8 -2.494 -0.343 -1.850 +2.54 +1.00", "Ge9 -1.564 1.932 1.895 +2.54 +1.00", "O10 -3.310 0.327 -0.465 -1.25 +0.70", "O11 1.951 -2.702 0.457 -1.25 +0.70", "O12 -0.558 2.402 -2.374 -1.26 +0.51", "O13 2.364 0.720 2.381 -1.26 +0.51", "O14 1.821 -1.912 -2.397 -1.26 +0.67", "O15 -2.589 0.625 2.398 -1.26 +0.66", "O16 -0.484 2.355 3.195 -1.25 +0.70"]}, "primitive_cell_Å": ["4.9873 0.0000 0.0000", "-2.4936 4.3191 0.0000", "0.0000 0.0000 5.6746"], "supercell_matrix": [[0, 1, -2], [2, -1, 0], [-3, -2, 0]], "nearest_image_Å": 12.4}, "run_times": ["r²SCAN relaxation in VASP, with core levels and a triplet's single point (126 atoms): 945 s on 16 vCPUs (AMD EPYC).", "r²SCAN relaxation of the perfect cell in VASP, with core levels (126 atoms): 855 s on 16 vCPUs (AMD EPYC).", "r²SCAN single point in VASP, and its Bader charges in critic2, 2 runs (126 atoms): 500 to 512 s each on 16 vCPUs (AMD EPYC, Intel Xeon).", "r²SCAN single points without a core hole and with each, in VASP, from a semilocal warm-up, 3 runs (126 atoms): 599 to 1,198 s each on 16 vCPUs (AMD EPYC).", "HSE06 single point without a core hole, in VASP, from a semilocal warm-up, 2 runs (126 atoms): 1,327 to 1,956 s each on 16 vCPUs (AMD EPYC, Intel Xeon).", "HSE06 single point with a core hole, in VASP, from a semilocal warm-up, 4 runs (126 atoms): 1,235 to 1,567 s each on 16 vCPUs (AMD EPYC).", "PBEsol single points without a core hole and with each, in VASP, from a semilocal warm-up, 3 runs (126 atoms): 282 to 437 s each on 16 vCPUs (AMD EPYC, Intel Xeon).", "PBEsol single point without a core hole, in VASP, from a semilocal warm-up (126 atoms): 123 s on 16 vCPUs (AMD EPYC)."]}